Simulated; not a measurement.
{"formula": "CsCuPuSe3", "space_group": "Cmcm", "property": "relaxed structure and formation energy", "method": {"name": "r²SCAN+rVV10", "program": "dft", "known_error": "On compounds of Pa to Cm in our tests, with or without rVV10, it missed over 50 measured formation enthalpies by 0.07 to 0.08 eV per atom and 147 volumes by 2.2% on average."}, "notes": ["A learned potential took the relaxation's first steps, and DFT finished it. No distortion of lower symmetry was looked for, except any that an order of spins or orbitals brings, so the crystal may be unstable against one.", "The values with spin–orbit coupling rest on a further run, with no atom moved and the spins started along c. All the others leave it out. With Pa to Cm we haven't tested the coupling's effect on the formation energy against measurement, and it can differ much between functionals and between programs.", "The hull is built from a list of measured and predicted phases of these elements, in the same method. Most of those were relaxed by a learned potential and then loosely by DFT, which in a few left the potential's cell as it was.", "In our tests the cohesive energies of 22 transition metals missed by 0.4 eV per atom on average, and a compound carries its elements' errors in proportion.", "In our tests the cohesive energies of Th to Cm missed by up to 1 eV per atom.", "The density takes Pu's mass number as 244.", "A label such as Se1 counts that element's sites, in the structure's order.", "The formation energy is relative to bcc Cs, fcc Cu, distorted δ-Pu (not its usual form, antiferromagnetic in r²SCAN+rVV10, unlike the real metal) and trigonal Se.", "Our list of phases has no other structure of this formula, so none was compared.", "A partly filled 5f shell has several states in r²SCAN, and a calculation can end in one that is up to 0.1 eV per atom above the lowest, with another gap and another ranking of the magnetic orders.", "The moments on plutonium are the spins alone, without the orbital moment, which opposes the spin and is usually as large or larger. The real moments on plutonium, and their order, may be quite different, or they may vanish. With five 5f electrons plutonium's real moment is about 1 μB at most, and with six it is zero, so a larger spin here doesn't mean a larger real moment.", "Plutonium has no stable isotope, so this crystal is radioactive.", "r²SCAN+rVV10 can choose the wrong magnetic order, or give one to a crystal that really has none."], "caution": "Some of these results are doubtful; see the notes after them.", "values": {"formation_energy_eV_per_atom": -1.379, "energy_above_hull_meV_per_atom": 0, "cohesive_energy_eV_per_atom": 4.17, "band_gap_eV": 0.24, "gap_is_direct": false, "least_direct_gap_eV": 0.4, "density_g_per_cm3": 6.52, "volume_Å3_per_atom": 28.77, "magnetic_order": "antiferromagnetic", "kind_of_order_is_decided_in_this_method": false, "net_moment_μB_per_formula_unit": 0.0, "formation_energy_with_spin_orbit_eV_per_atom": -1.386, "band_gap_with_spin_orbit_eV": 0.2, "dimensions_of_bonding": 3, "is_polar": false, "nearest_neighbours_Å": {"Cu–Se": 2.41, "Pu–Se": 2.81, "Cs–Se": 3.58}, "neighbours": {"Cs": "8 Se (2 at 3.58, 4 at 3.65 and 2 at 3.83 Å)", "Cu": "4 Se (2 at 2.41 and 2 at 2.50 Å) [CuSe₄ tetrahedron, angles 107 to 116°]", "Pu": "6 Se (2 at 2.81 and 4 at 2.83 Å) [PuSe₆ octahedron, angles 86 to 94°]", "Se1": "2 Cu at 2.50 Å (112° apart), 2 Pu at 2.81 Å and 2 Cs at 3.58 Å", "Se2": "1 Cu at 2.41 Å, 2 Pu at 2.83 Å and 3 Cs (2 at 3.65 and 1 at 3.83 Å)"}, "shortest_distances_of_other_pairs_Å": {"Cu–Pu": 3.43}, "lowest_mixture_of_other_formulas": [{"formula": "CsPuSe2", "space_group": "P6_3/mmc", "share_of_atoms": 0.444, "formation_energy_eV_per_atom": -1.832, "structure_is_from": "Alexandria"}, {"formula": "CsCu3Se3", "space_group": "Pm-3n", "share_of_atoms": 0.389, "formation_energy_eV_per_atom": -0.552, "structure_is_from": "Alexandria"}, {"formula": "PuSe2", "space_group": "P2_1/c", "share_of_atoms": 0.167, "formation_energy_eV_per_atom": -1.658, "structure_is_by_analogy": true}], "energy_above_that_mixture_meV_per_atom": -74}, "structure": {"cell": {"a": 4.14, "b": 15.605, "c": 10.691}, "sites": [["Cs", "4c", 0, 0.2582, 0.25], ["Cu", "4c", 0, 0.5355, 0.25], ["Pu", "4a", 0, 0, 0], ["Se", "4c", 0, 0.9454, 0.25], ["Se", "8f", 0, 0.3829, 0.5583]], "relaxed_in": "r²SCAN+rVV10", "before_relaxation": {"source": "a guess, made by putting other elements into another crystal's structure, and relaxing or resizing it with learned potentials", "space_group": "Cmcm", "cell": {"a": 4.15, "b": 16.077, "c": 10.736}, "sites": [["Cs", "4c", 0, 0.26, 0.25], ["Cu", "4c", 0, 0.5359, 0.25], ["Pu", "4a", 0, 0, 0], ["Se", "4c", 0, 0.9474, 0.25], ["Se", "8f", 0, 0.3853, 0.5583]]}}, "notes_on_the_results": {"notes": ["Through its 4 Se, Cu shares edges with 4 Pu, and corners with 2 Cu (Cu–Se–Cu 112°). Through its 6 Se, Pu shares edges with 4 Cu and 2 Pu, and corners with 2 Pu (Pu–Se–Pu 145°). That count leaves out Cs.", "The relaxed crystal is itself among the listed phases, one built by analogy with a form of CsCuUSe₃.", "The magnetic order is undecided, since the lowest states are too close to rank with confidence.", "Its gap is called direct or indirect in the zone of the magnetic cell, which is twice as large as the crystal's primitive cell and folds its bands. r²SCAN puts the filled 5f levels of plutonium too high and the empty ones too low, so the real gap may be much wider than r²SCAN's.", "Spin–orbit coupling changes the gap by at most a third, and on average narrows the direct gaps by under a third of the least one, so the bands are taken not to be inverted by it. Its band edges weren't searched for again with spin–orbit coupling, so its gap with that may be too wide."]}, "run_times": {"relaxation_and_ground_state": ["The learned potential PET-OMat, first guess at the structure, which DFT may not use (12 atoms): 8 s on 4 vCPUs (AMD EPYC).", "r²SCAN+rVV10 single point, 3 runs (12 atoms, 48 k-points, spin-polarised): from 2.2 min (light settings) to 11 min on 4 vCPUs (Intel Xeon), summing to 22 min.", "r²SCAN+rVV10 single point, 11 runs (spin-polarised): from 29 s (12 atoms, 48 k-points, light settings) to 7.4 min (12 atoms, 160 k-points) on 16 vCPUs, summing to 42 min.", "r²SCAN+rVV10 relaxation (12 atoms, 81 k-points, spin-polarised, 7 steps): 6.0 min on 16 vCPUs (Intel Xeon).", "r²SCAN+rVV10 single point with band energies, 3 runs (24 atoms, spin-polarised): from 12 min (20 k-points, bands at 13 k-points) to 41 min (60 k-points, bands at 75 k-points) on 16 vCPUs, summing to 79 min.", "r²SCAN+rVV10+SOC single point with band energies (24 atoms, 20 k-points, bands at 13 k-points): 22 min on 16 vCPUs (Intel Xeon).", "Together these used 41 vCPU-hours."]}}